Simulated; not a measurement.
{"material": "amorphous SiO₂/largely crystalline HfO₂ with an oxide layer of 75% Gd and 25% Ge", "family": "dipole layers between amorphous silica and largely crystalline hafnia", "design": {"dopant": "Ge", "codopant": "Gd", "share": 75}, "added_cations_1e14_per_cm2": {"Gd": 5.44, "Ge": 1.81}, "method": "Learned potentials made this structure. NEP89 quenched the two films, and PET-MAD relaxed them, and then, with every mass set to 25 u, melted the middle of the stack at 5000 K, held it at 3200 K for 4.5 ps, cooled it to 1400 K in 9 ps and then to 100 K, and relaxed it. r²SCAN in VASP at 420 eV (PAW, Γ point, dipole correction) then relaxed it for up to 12 steps, towards 0.12 eV/Å. Atoms tagged 0 stayed where the potentials put them, and those tagged 2 moved as one body. A threshold shift is the vacuum step of a blank, which is the same stack with a layer of HfO₂, less this stack's. The learned potential is poor for open 4f shells, so it melted Y in place of Gd, and only the DFT relaxation tells the two apart. There Gd is trivalent, with its 4f electrons held in the core, so their levels are left out of the gap. Our DFT code has no PAW file of Eu, Gd or Yb with 4f in the core, so VASP calculated these cells. The undoped ones are our DFT code's.", "check_against_measurements": "This method missed its check: for six elements, differences between mean shifts were 0.32 V off, where 0.25 was allowed and predicting no change gives 0.44. That supports a large change's direction, and not its size. The other quantities are unchecked. Measured with Gd alone, in other stacks: about −0.35 V from a cap of unknown dose, though +0.11 V without the gate's silicon overlayer (Caraveo-Frescas et al., Applied Physics Letters, 2012). No measured shift was compared for Ge.", "limits": "There is no silicon channel, gate metal or fixed charge, and the layer was put at the interface by hand. The potentials have no explicit long-range electrostatics. PET-MAD's energies favour large dipoles more than r²SCAN's do, so it probably exaggerates differences between layers. The slab's free faces can set its gap. The melt's height is fixed by an assumed volume for each oxide, which the added thickness mostly repeats.", "note": "This is one small glass. Its step scatters from glass to glass by 0.6 to 1.2 V, depending on the layer, so only the mean of many is a prediction. A state's shares are of its weight inside VASP's PAW spheres, and another division would give other shares.", "zero_of_the_shifts": "The blank only adds HfO₂ to HfO₂, which should shift nothing, yet its vacuum step lies 0.26 ± 0.05 V from that of the stack with no layer, for an unknown cause. So the zero of these shifts is unsure by about that much, and those from the blank were mostly more negative than the measured ones.", "threshold_shift_of_all_cells_V": {"mean": -0.382, "standard_error": 0.074, "cells": 127, "mean_from_the_stack_with_no_layer": -0.122}, "r2SCAN": {"vacuum_step_hafnia_less_silica_eV": 0.25, "slab_gap_eV": 3.536, "highest_filled_state_shares": {"Si": 0.0, "O": 0.95, "Hf": 0.05, "Gd": 0.0, "Ge": 0.0}, "lowest_empty_state_shares": {"Si": 0.02, "O": 0.07, "Hf": 0.01, "Gd": 0.9, "Ge": 0.01}, "threshold_shift_V": -2.102, "largest_force_left_eV_per_angstrom": 0.091, "dopants": {"Gd": {"effective_coordination_number": 5.12, "oxygen_bond_angstrom": 2.291, "share_of_its_oxygens_on_Si": 0.42, "share_of_its_oxygens_on_Hf": 0.54}, "Ge": {"effective_coordination_number": 3.93, "oxygen_bond_angstrom": 1.754, "share_of_its_oxygens_on_Si": 0.38, "share_of_its_oxygens_on_Hf": 0.38}}, "Si_O_Si_bridges": 42, "oxygens_on_one_Si": 12, "O_O_bonds": 0}, "structure_from_the_learned_potentials": {"cell_angstrom": [10.5, 10.5, 29.0], "elements": "Si Si Si O O O O O Si O O O O O O O O O Si O Si O O O Si O O O O O Si O Si O O Si Si O Si Si Si O O O Si O O O Si O O Si O Si Si O O O O O O O O Si O O O Si Si O Si Si Hf O O Hf Hf O Hf O O O O O O Hf O Hf O Hf Hf O O Hf Hf O O O O Hf O O Hf O O O O Hf Hf Hf O Hf O O O O O Hf O O O O O Hf O Hf Hf O Hf O O O Hf O Hf O O O O O Hf O O O O O O O O O Gd O Ge Gd Ge O O Gd Gd Gd O O Gd O O", "tags": "101000110010010110110100101010110101100011110110011011010001100101011000122122212221121222221212122211121121112211112121112121221111222221211121111111111111111111111", "positions_angstrom": [[3.478, 7.007, 13.527], [5.356, 6.507, 5.824], [5.529, 1.604, 9.158], [4.18, 5.397, 5.664], [1.628, 4.806, 5.592], [1.114, 8.47, 7.758], [4.577, 2.089, 10.424], [4.931, 0.788, 12.753], [8.049, 5.33, 6.036], [6.78, 2.412, 8.489], [4.002, 3.275, 18.336], [6.089, 2.103, 5.972], [2.906, 4.525, 7.888], [3.68, 9.918, 10.95], [0.042, 10.028, 5.96], [8.389, 3.786, 11.976], [4.107, 6.804, 12.035], [6.75, 5.894, 5.231], [3.19, 5.541, 9.074], [4.143, 8.344, 14.126], [1.043, 8.726, 6.166], [5.391, 7.756, 9.841], [2.514, 9.02, 5.607], [9.442, 9.755, 8.292], [0.631, 1.661, 9.475], [4.476, 9.098, 7.511], [1.881, 7.154, 13.305], [7.927, 3.803, 6.545], [4.803, 2.011, 15.198], [8.487, 1.21, 6.742], [9.136, 4.952, 11.269], [2.015, 0.831, 9.666], [0.017, 8.71, 8.916], [0.218, 5.039, 11.698], [3.513, 2.834, 5.951], [5.638, 1.073, 14.198], [10.385, 0.583, 12.187], [0.571, 7.324, 5.506], [4.574, 1.642, 6.324], [4.758, 7.742, 8.344], [4.81, 0.613, 11.168], [0.836, 3.203, 9.86], [6.008, 0.276, 10.061], [10.358, 1.914, 13.066], [0.358, 5.767, 5.945], [8.875, 6.478, 12.013], [1.023, 8.938, 10.257], [5.62, 6.753, 7.407], [9.351, 6.058, 8.471], [2.003, 5.498, 10.143], [8.958, 5.032, 9.65], [4.083, 9.208, 5.93], [4.561, 5.257, 9.887], [1.454, 4.218, 10.986], [9.804, 0.37, 7.164], [9.716, 7.395, 9.369], [4.896, 7.964, 5.205], [0.142, 5.61, 7.566], [4.504, 1.344, 7.928], [4.871, 5.674, 17.558], [2.34, 3.586, 12.119], [0.369, 1.413, 7.868], [4.37, 0.25, 5.506], [5.113, 6.464, 10.829], [9.456, 5.36, 5.21], [1.451, 10.475, 12.194], [3.315, 7.041, 8.511], [2.114, 10.168, 10.754], [4.754, 9.007, 15.459], [8.207, 6.273, 7.357], [3.06, 4.377, 6.264], [7.349, 2.369, 6.953], [2.39, 8.688, 17.607], [9.814, 5.268, 23.738], [6.318, 8.075, 23.794], [8.174, 0.118, 19.57], [1.068, 9.226, 23.363], [9.816, 0.018, 23.74], [8.065, 3.976, 23.368], [6.334, 1.289, 20.133], [1.066, 7.757, 21.972], [1.065, 5.232, 21.78], [2.815, 5.269, 23.734], [8.696, 3.813, 18.866], [10.401, 5.736, 17.642], [2.816, 1.393, 22.264], [9.682, 6.339, 20.177], [8.068, 9.226, 23.367], [6.313, 2.826, 23.795], [6.315, 1.39, 22.269], [1.066, 3.977, 23.362], [8.064, 2.505, 21.981], [4.999, 0.991, 17.805], [2.817, 6.643, 22.264], [5.775, 7.784, 18.553], [4.574, 10.482, 21.782], [6.306, 4.058, 19.688], [2.817, 8.079, 23.79], [4.572, 5.233, 21.782], [4.566, 3.976, 23.365], [1.226, 3.808, 19.195], [2.839, 3.934, 16.06], [9.771, 7.77, 17.652], [8.067, 7.756, 21.978], [5.64, 8.015, 16.434], [7.667, 6.718, 18.063], [8.065, 5.229, 21.784], [1.009, 5.754, 19.544], [0.507, 0.605, 16.329], [3.512, 1.918, 16.803], [4.569, 7.757, 21.976], [9.814, 1.39, 22.267], [3.994, 5.802, 14.542], [2.098, 0.61, 17.916], [2.956, 1.285, 20.185], [5.865, 10.095, 14.934], [8.065, 10.48, 21.785], [7.902, 5.376, 19.681], [6.316, 5.267, 23.741], [6.034, 6.51, 20.074], [2.002, 1.455, 15.345], [0.59, 9.118, 16.672], [1.064, 10.482, 21.78], [9.765, 3.91, 17.124], [9.819, 8.078, 23.79], [4.679, 0.198, 19.606], [4.57, 9.226, 23.365], [1.064, 2.505, 21.973], [1.131, 1.856, 19.404], [7.017, 7.756, 13.802], [2.682, 6.954, 16.675], [6.43, 9.371, 19.399], [6.318, 6.64, 22.268], [4.567, 2.507, 21.975], [9.815, 6.641, 22.266], [6.317, 0.016, 23.743], [2.818, 0.019, 23.733], [9.121, 9.063, 18.896], [2.814, 2.829, 23.788], [3.993, 8.809, 18.902], [4.484, 4.783, 19.527], [2.939, 6.083, 20.039], [9.816, 2.828, 23.792], [1.095, 7.701, 18.776], [9.874, 1.244, 20.145], [7.364, 5.108, 14.085], [7.175, 1.398, 13.92], [9.403, 0.655, 15.289], [8.008, 1.051, 17.905], [8.759, 7.897, 15.867], [6.687, 2.621, 18.046], [6.476, 5.91, 11.434], [7.306, 6.346, 12.884], [7.18, 6.358, 15.884], [3.568, 5.519, 16.276], [0.115, 2.118, 17.564], [10.114, 0.959, 10.572], [8.536, 3.082, 14.066], [8.146, 9.656, 14.515], [1.621, 3.186, 14.123], [3.562, 9.735, 16.225], [10.344, 3.825, 15.148], [0.267, 7.702, 12.12], [9.584, 9.692, 12.638], [7.883, 3.943, 16.373]]}, "structure_after_r2SCAN": {"cell_angstrom": [10.5, 10.5, 29.0], "elements": "Si Si Si O O O O O Si O O O O O O O O O Si O Si O O O Si O O O O O Si O Si O O Si Si O Si Si Si O O O Si O O O Si O O Si O Si Si O O O O O O O O Si O O O Si Si O Si Si Hf O O Hf Hf O Hf O O O O O O Hf O Hf O Hf Hf O O Hf Hf O O O O Hf O O Hf O O O O Hf Hf Hf O Hf O O O O O Hf O O O O O Hf O Hf Hf O Hf O O O Hf O Hf O O O O O Hf O O O O O O O O O Gd O Ge Gd Ge O O Gd Gd Gd O O Gd O O", "tags": "101000110010010110110100101010110101100011110110011011010001100101011000122122212221121222221212122211121121112211112121112121221111222221211121111111111111111111111", "positions_angstrom": [[3.448, 7.059, 13.482], [5.356, 6.507, 5.824], [5.509, 1.637, 9.174], [4.18, 5.397, 5.664], [1.628, 4.806, 5.592], [1.114, 8.47, 7.758], [4.491, 2.162, 10.368], [4.65, 0.982, 12.767], [8.049, 5.33, 6.036], [6.78, 2.412, 8.489], [3.645, 3.424, 18.278], [6.089, 2.103, 5.972], [2.906, 4.525, 7.888], [3.63, 9.954, 10.985], [0.042, 10.028, 5.96], [8.249, 3.804, 11.915], [4.148, 6.789, 12.042], [6.75, 5.894, 5.231], [3.152, 5.547, 9.088], [3.989, 8.48, 13.996], [1.043, 8.726, 6.166], [5.365, 7.793, 9.835], [2.514, 9.02, 5.607], [9.442, 9.755, 8.292], [0.626, 1.673, 9.462], [4.476, 9.098, 7.511], [1.846, 7.1, 13.24], [7.927, 3.803, 6.545], [4.549, 2.211, 15.229], [8.487, 1.21, 6.742], [9.139, 4.905, 11.273], [1.983, 0.813, 9.678], [0.017, 8.71, 8.916], [0.195, 4.805, 11.774], [3.513, 2.834, 5.951], [5.349, 1.252, 14.22], [10.287, 0.671, 12.171], [0.571, 7.324, 5.506], [4.574, 1.642, 6.324], [4.758, 7.742, 8.344], [4.688, 0.722, 11.193], [0.882, 3.207, 9.788], [5.958, 0.359, 10.159], [10.301, 2.031, 12.983], [0.358, 5.767, 5.945], [8.96, 6.468, 11.986], [0.993, 8.932, 10.264], [5.62, 6.753, 7.407], [9.351, 6.058, 8.471], [1.944, 5.507, 10.138], [9.019, 5.019, 9.646], [4.083, 9.208, 5.93], [4.533, 5.273, 9.887], [1.472, 4.179, 10.967], [9.804, 0.37, 7.164], [9.689, 7.409, 9.332], [4.896, 7.964, 5.205], [0.142, 5.61, 7.566], [4.504, 1.344, 7.928], [4.567, 5.836, 17.543], [2.416, 3.548, 12.051], [0.369, 1.413, 7.868], [4.37, 0.25, 5.506], [5.122, 6.479, 10.808], [9.456, 5.36, 5.21], [1.325, 10.448, 12.196], [3.315, 7.041, 8.511], [2.062, 10.165, 10.779], [4.435, 9.14, 15.399], [8.207, 6.273, 7.357], [3.06, 4.377, 6.264], [7.349, 2.369, 6.953], [2.021, 8.79, 17.514], [9.437, 5.313, 23.627], [5.94, 8.12, 23.682], [7.794, 0.16, 19.486], [0.69, 9.271, 23.251], [9.439, 0.063, 23.628], [7.688, 4.021, 23.256], [5.966, 1.348, 20.033], [0.689, 7.801, 21.861], [0.687, 5.277, 21.669], [2.438, 5.314, 23.622], [8.33, 3.892, 18.763], [10.035, 5.837, 17.562], [2.439, 1.438, 22.152], [9.322, 6.401, 20.071], [7.691, 9.27, 23.256], [5.936, 2.871, 23.683], [5.938, 1.434, 22.158], [0.688, 4.021, 23.25], [7.686, 2.55, 21.869], [4.589, 1.072, 17.741], [2.44, 6.688, 22.152], [5.426, 7.863, 18.466], [4.197, 10.527, 21.67], [5.964, 4.136, 19.596], [2.44, 8.124, 23.678], [4.194, 5.278, 21.671], [4.189, 4.021, 23.253], [0.79, 3.874, 19.034], [2.579, 4.113, 15.974], [9.412, 7.852, 17.614], [7.689, 7.8, 21.866], [5.327, 8.152, 16.363], [7.317, 6.802, 18.002], [7.688, 5.274, 21.672], [0.644, 5.821, 19.45], [0.236, 0.739, 16.231], [3.18, 2.083, 16.783], [4.191, 7.802, 21.864], [9.436, 1.435, 22.155], [4.017, 5.967, 14.595], [1.746, 0.715, 17.82], [2.581, 1.349, 20.083], [5.532, 10.271, 14.952], [7.688, 10.525, 21.673], [7.542, 5.441, 19.593], [5.938, 5.311, 23.63], [5.669, 6.581, 19.986], [1.738, 1.638, 15.306], [0.21, 9.252, 16.612], [0.687, 10.527, 21.668], [9.478, 3.985, 17.09], [9.442, 8.123, 23.679], [4.317, 0.255, 19.529], [4.192, 9.271, 23.253], [0.686, 2.55, 21.861], [0.744, 1.916, 19.325], [6.934, 7.951, 13.547], [2.347, 7.081, 16.541], [6.056, 9.44, 19.333], [5.94, 6.685, 22.156], [4.189, 2.552, 21.863], [9.438, 6.686, 22.154], [5.939, 0.061, 23.631], [2.44, 0.064, 23.621], [8.76, 9.098, 18.891], [2.437, 2.874, 23.676], [3.639, 8.891, 18.766], [4.163, 4.896, 19.498], [2.563, 6.133, 19.944], [9.439, 2.873, 23.68], [0.76, 7.76, 18.666], [9.489, 1.297, 20.042], [7.328, 5.269, 13.996], [6.887, 1.515, 13.904], [9.179, 0.896, 15.126], [7.604, 1.015, 17.778], [8.398, 8.013, 15.846], [6.35, 2.689, 17.918], [6.549, 5.991, 11.305], [7.325, 6.482, 12.774], [6.828, 6.414, 15.81], [3.31, 5.676, 16.242], [-0.289, 2.139, 17.51], [10.075, 0.997, 10.536], [8.352, 3.139, 14.043], [7.839, 9.822, 14.548], [1.431, 3.385, 14.043], [3.154, 9.78, 16.089], [10.13, 3.932, 15.156], [0.16, 7.921, 12.274], [9.431, 9.844, 12.659], [7.609, 3.992, 16.276]]}, "run_times": ["melt and quench of 2 cells with the learned potential PET-MAD, 64 runs (165 atoms): 3,140 to 6,475 s each on 4 vCPUs (AMD EPYC, Intel Xeon).", "r²SCAN relaxation in VASP, 128 runs (165 atoms): 1,196 to 7,557 s each on 16 vCPUs (AMD EPYC, Intel Xeon).", "HSE06 single point in VASP, 4 runs (165 atoms): 1,632 to 2,377 s each on 16 vCPUs (AMD EPYC)."]}